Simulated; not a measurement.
{"formula": "Mo3Rh4", "space_group": "Immm", "property": "Bader charges", "method": {"name": "r²SCAN, with Bader's analysis of the density", "program": "our DFT code", "known_error": "In our tests on over 100 crystals, our DFT code's and VASP's mean charges of an element differed by 0.01 e in the median, and by about 0.3 e at most, in perchlorates, where our DFT code's match a calculation with all the electrons."}, "notes": ["Sites are numbered by element in the order of the structure's list, and are given only where an element's atoms differ by 0.05 e or more.", "A Bader charge is not an oxidation state: in a salt it's usually smaller, and in an alloy it also counts how the atoms share the space.", "Our own script averages the atoms' charges, and gives any maximum of the density on a bond between two like atoms of a non-metal or metalloid to those atoms.", "Electrons between the atoms, as in an electride, count as an atom's unless the density has a maximum there."], "structure": {"cell": {"a": 2.728, "b": 3.856, "c": 19.171}, "sites": [["Mo", "2a", 0, 0, 0], ["Mo", "4i", 0, 0, 0.1447], ["Rh", "4i", 0, 0, 0.2881], ["Rh", "4i", 0, 0, 0.43]], "relaxed_in": "r²SCAN", "starting_structure": "a calculated one from the Alexandria database"}, "values": {"mean_charges_e": {"Mo": 0.74, "Rh": -0.56}, "charges_of_unlike_sites_e": {"Mo1": 0.68, "Mo2": 0.77, "Rh1": -0.46, "Rh2": -0.66}, "mean_basin_volumes_Å3": {"Mo": 13.3, "Rh": 15.2}}, "ground_state": {"method": "r²SCAN", "program": "our DFT code", "energy_above_hull_meV_per_atom": 44, "magnetic_order": "none"}, "run_times": {"this_property": ["Our DFT code, r²SCAN single point with Bader charges (7 atoms, 1,280 k-points): 39 s on 4 vCPUs (AMD EPYC)."]}}